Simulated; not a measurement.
{"formula": "Pd2S3", "space_group": "Pmmn", "property": "one free layer's structure and bands, and the energy to peel it off the crystal", "method": {"name": "r²SCAN+rVV10, with HSE06 for the gap that is marked so", "program": "dft", "known_error": "In our tests its exfoliation energies lay within the wide scatter of measurements for three crystals and 35% under the one measurement for a fourth, the gaps of 11 monolayers were on average a fifth narrower than tunnelling spectra give on a substrate (which itself narrows them), and the ionisation energies of three dichalcogenides were within 0.15 eV of the usual values on a substrate, so that with the narrow gaps their affinities came out 0.4 to 0.6 eV too large, while wide-gap BN's ionisation energy was 1.5 eV too small. Those tests were all without HSE06."}, "notes": ["The layer's values leave out spin–orbit coupling.", "The shortest contact between the crystal's layers is S–S.", "The layer was relaxed with about 14 Å of vacuum between its images, keeping its symmetry, and wasn't tested for distortions or unstable vibrations. Its cell is converged to about 0.3% by its stress, with any steps made between relaxations in fixed cells.", "The space group and the ground state are the bulk crystal's, as are the sizes of the errors in the later notes, though their warnings about the method hold for the layer too."], "caution": "Some of these results are doubtful; see the notes after them.", "structure": {"free_layer": {"layer_group_in_its_standard_setting": "pmmn", "cell": {"a": 5.726, "b": 5.792, "gamma": 90.0}, "columns": ["element", "x", "y", "height_Å"], "atoms": [["Pd", 0.0, 0.0, 0.0], ["Pd", 0.0, 0.5, 0.0], ["Pd", 0.5, 0.0, 0.0], ["Pd", 0.5, 0.5, 0.0], ["S", 0.25, 0.0706, -1.791], ["S", 0.25, 0.4294, -1.791], ["S", 0.75, 0.75, -1.292], ["S", 0.25, 0.25, 1.292], ["S", 0.75, 0.5706, 1.791], ["S", 0.75, 0.9294, 1.791]], "relaxed_in": "r²SCAN+rVV10"}, "bulk_crystal": {"origin_choice": 2, "cell": {"a": 5.713, "b": 5.791, "c": 6.409}, "sites": [["Pd", "4c", 0, 0, 0], ["S", "2a", 0.25, 0.25, 0.2001], ["S", "4e", 0.25, 0.0701, 0.7194]], "relaxed_in": "r²SCAN+rVV10", "starting_structure": "a calculated one from the Open Quantum Materials Database"}}, "values": {"exfoliation_energy_meV_per_Å2": 15.7, "exfoliation_energy_meV_per_atom": 52, "exfoliation_energy_from_a_better_stacking_meV_per_Å2": 18.8, "layer_band_gap_eV": 0.53, "layer_gap_is_direct": false, "layer_least_direct_gap_eV": 0.84, "layer_valence_top_at": "Γ", "layer_conduction_bottom_at": "S", "layer_band_gap_hse06_eV": 1.41, "layer_ionisation_energy_eV": 5.15, "layer_electron_affinity_eV": 4.62, "layer_magnetic_order": "none", "layer_thickness_between_outermost_nuclei_Å": 3.58, "layer_strain_when_freed_percent": {"least": 0.0, "greatest": 0.2}, "layer_spacing_in_the_crystal_Å": 6.41, "shortest_contact_between_layers_Å": 3.49}, "ground_state": {"method": "r²SCAN+rVV10", "program": "dft", "energy_above_hull_meV_per_atom": 85, "magnetic_order": "none"}, "notes_on_the_results": {"notes": ["By an estimate from runs of rigid layers, the crystal would gain 3.1 meV/Å² by sliding its layers to another stacking.", "Where the edges lie is less sure than the gap, since other valleys may come close.", "In HSE06, by the DFT code, at the same positions and without spin–orbit coupling, the layer's gap is 1.41 eV, indirect by 0.11 eV. The crystal's gap in HSE06 is 1.07 eV.", "The remaining notes are on the crystal's structure and ground state.", "In r²SCAN+rVV10, a gap as narrow as this crystal's is often half the real one, or less."]}, "run_times": {"this_property": ["r²SCAN+rVV10 single point, 7 runs (10 atoms): from 12 s to 16 s (both of those: 6×6×6 k-mesh) on 4 vCPUs (AMD EPYC), summing to 97 s.", "r²SCAN+rVV10 single point, 24 runs (10 atoms, 6×6×6 k-mesh): 6 to 14 s each on 16 vCPUs, summing to 3.7 min.", "r²SCAN+rVV10 relaxation in a fixed cell, 4 runs (10 atoms, 36 k-points, cell with vacuum): from 7 s to 10 s (both of those: 4 steps) on 16 vCPUs (AMD EPYC), summing to 32 s.", "r²SCAN+rVV10 single point with band energies, 2 runs (10 atoms, 36 k-points, cell with vacuum): 8 s (bands at 21 k-points) and 14 s (bands at 69 k-points) on 16 vCPUs (AMD EPYC).", "HSE06 single point with band energies (10 atoms, 18 k-points, bands at 2 k-points): 18 s on 32 vCPUs (AMD EPYC).", "HSE06 single point with band energies (10 atoms, 5×5×5 k-mesh, bands at 4 k-points): 28 s on 16 vCPUs (AMD EPYC).", "Together these used 98 vCPU-minutes."]}}